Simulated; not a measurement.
{"step": "cyclo[CCCHCHCH]* → CCHCHCHC*", "face": "D0₂₃-ZrAl₃(110)", "about": "Part of a network of reactions for the thermal atomic layer deposition of ZrAl3 on itself. The slab was cut from the crystal at rev-vdW-DF2's lattice (a = 4.007, c = 17.296 Å), and is 8.6 Å thick, with its lowest 57% of atoms held and Al outermost. In rev-vdW-DF2 it had the lowest surface energy of 26 endings of 5 low-index faces that aren't polar, each in its smallest cell, at chemical potentials midway between those of the film's equilibria with its two neighbouring solids. In rev-vdW-DF2's tests of this slab with Cl, CO and an adatom, a finer k-mesh than the energies' moved an energy of adsorption by up to 0.03 eV (1.9%), a wider cell (where the site was the same) by 0.01 eV (0.7%), and more held layers by 0.05 eV (3.6%), where the percentages are of those energies' mean size. The film is taken to be this form of the crystal, though it may grow in another, or be amorphous.", "method": "Plane-wave PAW DFT in our DFT code. rev-vdW-DF2 made the structures and vibrations, from starts that learned potentials proposed, and r²SCAN+rVV10, optB88-vdW and RPBE are single points on those structures. optB88-vdW is close kin to rev-vdW-DF2, so their agreement shows little, and RPBE has no dispersion, so it binds large fragments too weakly. A star marks what is adsorbed. Each fragment is alone in its cell on a clean face, where a film that grows is crowded and rough. Energies are electronic, with no zero-point energy unless they say so. The slab is Al66Zr18, with its lowest 48 atoms held, in a cell of 1.47 nm² by 25 Å, with a dipole correction. Its k-mesh is 2×2 shifted for structures and 3×3 shifted for energies, which are extrapolated from a Gaussian smearing of 0.2 eV. Each energy had a search for lower electronic states. rev-vdW-DF2's also tested for a magnet, and the other methods have spin only where it found one. Wavenumbers are with the slab held still, so by the reduced mass the stretch of a bond to one of its atoms is too low, by up to about half where that atom is much the lighter. Reactants and products are each at their lowest found, and apart, from runs that aren't among those timed here. Atoms count as bonded within 1.22 times the sum of their covalent radii plus 0.1 Å, and hollows of different stacking aren't told apart.", "search": "The learned potential PET-MAD began 18 scans and 40 guesses with the bonds half made, and refined the lowest, which it also tried at 24 other places. Another learned potential climbed from 32 copies of the lowest tops. DFT tried 1 of the lowest paths, and a lower one may exist. Moves between sites and conformers are taken to be faster than the step. One calculator jumped between all these structures, which is the likely cause of any warning on its trajectory's energy.", "known_errors": ["Against 15 barriers of small molecules on Ru, Rh, Ir and NiAl, derived from measurements (three are those of functionals that match molecular beams, one of them RPBE), the mean absolute error was 0.41 eV (46% of the mean size) in rev-vdW-DF2, 0.50 (55%) in r²SCAN+rVV10, 0.35 (39%) in optB88-vdW and 0.16 (18%) in RPBE. On average rev-vdW-DF2 put the 7 from the gas 0.56 eV (77%) too low, the 5 splittings on the surface 0.29 eV (31%) too low and the 3 recombinations 0.28 eV (22%) too high. In rev-vdW-DF2, 29 differences between them of over 0.2 eV (0.87 on average) were 58% off, and 86% had the right sign. So rev-vdW-DF2 missed our pass mark (0.2 eV and 25%, with differences under 50% off and 85% right in sign). RPBE met it. Trends between faces are barely tested. No measured case had a halogen, a precursor or a large ligand, or was on Mo or a silicide.", "A random 162 steps were searched again on PET-MAD alone, about three times as hard and from another seed. In rev-vdW-DF2 its top was over 0.1 eV lower (about 14% of a typical barrier) in 24, and that much higher in 11. Only 10 of the lower ones were converged saddles that lead to the products, and those were at most 0.5 eV lower.", "As a test of the program alone, VASP made r²SCAN+rVV10 single points on the same structures for 1099 steps of smaller fragments without spin. Its barriers differed from our DFT code's by a mean 0.004 eV (0.6% of their mean size), and by at most 0.03."], "outcome": "The top is a saddle that was converged on DFT's forces, with a negative curvature along its mode. DFT relaxations from its two sides gave the structures before and after it. Those could stop at 0.05 eV/Å, so either may be a shelf and no true minimum.", "top_above_the_reactants_eV": {"rev-vdW-DF2": 0.98, "r²SCAN+rVV10": 1.03, "optB88-vdW": 0.91, "RPBE": 0.95, "range": "0.12 eV, 12% of their mean size (0.12 eV without RPBE)"}, "reaction_energy_eV": {"rev-vdW-DF2": 0.64, "r²SCAN+rVV10": 0.59, "optB88-vdW": 0.51, "RPBE": 0.65, "range": "0.14 eV, 23% of their mean size (0.13 eV without RPBE)", "signs": "agree"}, "rates": {"about": "By transition-state theory, at kT/h over the highest in free energy of the top and the two sides, with no tunnelling, diffusion or count of equivalent paths. Where two fragments meet, a constant is per site, and is to be multiplied by both coverages. The adsorbate's atoms vibrate harmonically on a rigid slab, with imaginary modes and those under 50 cm⁻¹ raised to that, which understates the entropy of what is loosely bound.", "°C": [200, 300, 400], "forward": {"rev-vdW-DF2_zero_point_change_to_the_top_eV": -0.05, "rev-vdW-DF2_prefactor_over_the_top_at_300_°C_per_s": "1.7e+13", "log10_rate_constant_per_s": {"rev-vdW-DF2": [3.2, 5.0, 6.3], "r²SCAN+rVV10": [2.6, 4.5, 5.9], "optB88-vdW": [3.9, 5.6, 6.8], "RPBE": [3.5, 5.3, 6.5], "range": [1.3, 1.1, 0.9], "range_without_RPBE": [1.3, 1.1, 0.9]}}, "backward": {"rev-vdW-DF2_zero_point_change_to_the_top_eV": -0.02, "rev-vdW-DF2_prefactor_over_the_top_at_300_°C_per_s": "5.9e+12", "log10_rate_constant_per_s": {"rev-vdW-DF2": [9.3, 10.0, 10.4], "r²SCAN+rVV10": [8.2, 9.1, 9.6], "optB88-vdW": [8.7, 9.4, 10.0], "RPBE": [9.8, 10.3, 10.7], "range": [1.6, 1.2, 1.1], "range_without_RPBE": [1.1, 0.9, 0.8]}}}, "in_rev-vdW-DF2": {"apart": {"cyclo[CCCHCHCH]*": "C to 2 Al and 1 Zr (×2); C to 1 Al (×2)", "CCHCHCHC*": "C to 2 Al and 1 Zr; C to 2 Al and 2 Zr"}, "along_the_path": {"before": {"eV_against_the_top_on_the_structures_mesh": -0.74, "parting_C1–C2_Å": 1.51, "bonded": "C to 2 Al and 1 Zr (×2)"}, "top": {"eV_against_the_top_on_the_structures_mesh": 0.0, "parting_C1–C2_Å": 2.25, "bonded": "C to 2 Al and 1 Zr (×2)"}, "after": {"eV_against_the_top_on_the_structures_mesh": -0.32, "parting_C1–C2_Å": 3.06, "bonded": "C to 2 Al and 2 Zr; C to 2 Al and 1 Zr"}}, "at_the_top": {"bonds_to_the_slab_Å": {"C1–Al(s)": [2.08, 2.08], "C1–Zr(s)": [2.28], "C2–Al(s)": [2.06, 2.06], "C2–Zr(s)": [2.31]}, "own_bonds_Å": {"C2–C3": 1.41, "C3–H4": 1.1, "C3–C5": 1.4, "C5–H6": 1.09, "C1–C7": 1.41, "C5–C7": 1.4, "C7–H8": 1.09}, "bader_charge_e": -2.69, "bader_charges_e": {"C1": -1.34, "C2": -1.38, "C3": -0.03, "H4": 0.04, "C5": -0.02, "H6": 0.03, "C7": -0.03, "H8": 0.04}, "work_function_eV": {"clean": 4.21, "with_it": 3.94}, "d_band_centre_of_the_bonded_atoms_when_clean_eV": 1.24, "largest_move_of_a_slab_atom_Å": 0.2, "wavenumbers_cm-1": "281i 65 154 239 251 278 380 478 511 610 729 807 852 895 1045 1083 1159 1193 1297 1405 1433 3014 3044 3102", "structure_Å": "C1 0.00 0.00 0.77; C2 1.60 -1.57 0.63; C3 1.70 -1.68 2.03; H4 2.41 -2.38 2.49; C5 0.89 -0.90 2.86; H6 0.93 -0.95 3.95; C7 0.02 -0.03 2.18; H8 -0.64 0.62 2.76; Zr(s) 0.69 -0.67 -1.30; Al(s) 0.27 1.92 0.02; Al(s) -1.91 -0.30 0.02; Al(s) 3.40 -1.10 -0.25; Al(s) 1.16 -3.37 -0.26"}}, "run_times": ["a search for a fragment's poses with the learned potential PET-MAD (92 atoms): 642 s on 16 vCPUs (AMD EPYC).", "a search for a step's saddles with the learned potential PET-MAD (92 atoms): 635 s on 16 vCPUs (Intel Xeon).", "rev-vdW-DF2 search for a saddle and its ends in our DFT code, with the learned potential PET-MAD choosing the steps (92 atoms): 253 s on 16 vCPUs (AMD EPYC).", "rev-vdW-DF2 relaxation of a slab in our DFT code (84 atoms): 34 s on 16 vCPUs (Intel Xeon).", "rev-vdW-DF2 single point on a slab in our DFT code, with a search for lower electronic states, 3 runs (84 to 92 atoms): 63 to 272 s each on 16 vCPUs (AMD EPYC, Intel Xeon).", "r²SCAN+rVV10 single point on a slab in our DFT code, with a search for lower electronic states, 2 runs (84 to 92 atoms): 99 to 141 s each on 16 vCPUs (AMD EPYC).", "optB88-vdW single point on a slab in our DFT code, with a search for lower electronic states, 2 runs (84 to 92 atoms): 43 to 56 s each on 16 vCPUs (AMD EPYC).", "RPBE single point on a slab in our DFT code, with a search for lower electronic states, 2 runs (84 to 92 atoms): 31 to 37 s each on 16 vCPUs (AMD EPYC, Intel Xeon).", "searches for saddles and their ends with a learned potential, and not DFT (92 atoms): 7 s on one shared H100.", "rev-vdW-DF2 force constants of an adsorbate by finite differences in our DFT code, 2 runs (92 atoms): 423 to 920 s each on 16 vCPUs (Intel Xeon)."]}